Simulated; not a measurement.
{"formula": "SnSeS", "space_group": "P3m1", "property": "doping limits", "method": {"name": "r²SCAN+rVV10 supercells of the charged native defects, at one k-point, corrected for their size, and set against HSE06's band edges", "program": "VASP 6.6.1, with our DFT code for the band edges and the permittivity, and pydefect 0.10.1 for the correction", "known_error": "Where two crystals' limits differed by 0.75 eV or more, the one with the lower value had reached the higher measured carrier density in 26 of 26 p-type pairs, mostly against three oxides, and 36 of 47 n-type ones, and in wide gaps the limits can be too hopeful by 0.7 eV or more."}, "notes": ["The limits are from vacancies of Sn, Se and S; interstitial Sn, Se and S; the antisites S on Sn, Se on Sn, Sn on S and Sn on Se. Net charges are in brackets, with any spin. With its electrons paired, each is taken at its usual charges. Unpaired electrons are tried where one of those states has a level for them. A listed state needn't be the defect's stable one anywhere in the gap, and at a high charge may include carriers that the host traps beside it. The supercell has 54 atoms, and its images lie 11.2 Å apart. There, at one mean-value k-point, away from Γ, VASP relaxed 35 defect structures with PBEsol, and then, with r²SCAN+rVV10, each defect's best at each charge that it held. A relaxation stops, often at its first step in the second functional, once it is predicted to gain under 4 meV more in the first or 8 meV in the second, and that gain is counted. One that runs out of steps may have up to 50 meV left. The size correction (after Kumagai and Oba) uses a static permittivity of 6.7 to 19.0 by axis.", "A limit is the Fermi level at which the first of these native defects costs nothing, and says nothing of whether a dopant dissolves or is shallow.", "The remaining notes are on the crystal's structure and ground state.", "The gap in r²SCAN+rVV10 is typically 20 to 30% too narrow, by our tests.", "With spin–orbit coupling a gap in r²SCAN+rVV10 is usually too narrow, so it needn't be nearer the real one than the gap without."], "caution": "Some of these results are doubtful; see the notes after them.", "values": {"host_band_gap_eV": 1.62, "p_type_limit_above_valence_band_eV": 0.44, "n_type_limit_below_conduction_band_eV": -0.87, "growth_for_these_limits": "the best for each doping"}, "structure": {"cell": {"a": 3.744, "c": 6.097}, "sites": [["Sn", "1a", 0, 0, 0], ["Se", "1b", "1/3", "2/3", 0.2611], ["S", "1c", "2/3", "1/3", 0.7624]], "relaxed_in": "r²SCAN+rVV10", "starting_structure": "a calculated one from the Materials Project"}, "ground_state": {"method": "r²SCAN+rVV10", "program": "our DFT code", "energy_above_hull_meV_per_atom": 14, "magnetic_order": "none"}, "notes_on_the_results": {"notes": ["Aligned by the mean electrostatic potential, HSE06's valence-band top lies 0.24 eV below r²SCAN+rVV10's, and its conduction-band bottom 0.18 eV above r²SCAN+rVV10's, whose gap is 1.20 eV with the supercell's settings. These values leave out spin–orbit coupling, which narrows the ground state's gap by 0.12 eV. The chemical potentials are bounded by the crystal's competing phases, calculated in our DFT code with r²SCAN+rVV10 at 0 K. Any lower form of its own formula is ignored. These energies put the crystal 14 meV per atom above its competing phases of other formulas, which is within the functional's error, so it is taken as level with them, which narrows the chemical potentials' range or fixes them.", "p-type limit: 0.44 eV, counted from the valence-band top into the gap. With the Fermi level there, interstitial Sn (4+) costs nothing. This is with chemical potentials, counted from the elements at 0 K, of −1.33 eV for Sn, 0.00 eV for Se and −0.12 eV for S, in equilibrium with elemental Se, solid SnS₂ from the Materials Project and solid SnSe₂ from the Materials Project.", "In that growth, with the Fermi level at the valence-band top, the formation energies, in the order in which the donors would pin it, are −1.75 eV for interstitial Sn (4+), −1.12 eV for interstitial Sn (3+, spin 1/2), −0.47 eV for interstitial Sn (2+), −0.21 eV for the Se vacancy (2+), 0.12 eV for the S vacancy (2+), 0.70 eV for the Se vacancy (+, spin 1/2) and 0.94 eV for the S vacancy (+, spin 1/2). Interstitial Sn (4+) has 3 S at 2.58 Å and 3 Se at 2.69 Å.", "n-type limit: −0.87 eV, counted from the conduction-band bottom into the gap, and so inside the band. Only with the Fermi level there would the Se vacancy (2−), the Sn vacancy (4−) and the S vacancy (2−) cost nothing. This is with chemical potentials, counted from the elements at 0 K, of −0.99 eV for Sn, −0.17 eV for Se and −0.29 eV for S, in equilibrium with solid SnS₂ from the Materials Project and solid SnSe₂ from the Materials Project.", "In that growth, with the Fermi level at the conduction-band bottom, the formation energies, in the order in which the acceptors would pin it, are 1.74 eV for the Se vacancy (2−), 3.48 eV for the Sn vacancy (4−), 1.74 eV for the S vacancy (2−), 2.77 eV for the Sn vacancy (3−, spin 1/2), 2.79 eV for the Sn vacancy (2−, spin 1), 2.98 eV for Sn on S (2−), 1.62 eV for the Se vacancy (−, spin 1/2), 1.67 eV for the S vacancy (−, spin 1/2), 3.94 eV for interstitial Se (2−), 2.79 eV for the Sn vacancy (−, spin 1/2) and 3.86 eV for interstitial Se (−, spin 1/2). Where a defect costs more at a greater charge, by these energies it never takes that charge with the Fermi level in the gap. Around the Se vacancy (2−), its 3 nearest Sn (at first 2.68 Å away) move by up to 0.4 Å outwards and 0.3 Å inwards.", "S on Sn (2+), S on Sn (+), Se on Sn (2+) and Se on Sn (+) are left out, since each doesn't hold that charge here, and takes electrons from the valence band or from distant atoms. Interstitial S (2−), interstitial S (−), Sn on S (−), Sn on Se (2−) and Sn on Se (−) are left out, since each doesn't hold that charge here, and gives electrons to the conduction band or to distant atoms. Whether a defect holds a charge was tested only in PBEsol or r²SCAN, so a state that is left out might be held with the Fermi level between r²SCAN's band edge and HSE06's. The n-type limit lies beyond r²SCAN's own band edge, so such a state could pin the Fermi level sooner. A hole or an electron in a wide orbital that is made of a band's own states is taken to move with that band's edge from r²SCAN to HSE06. The formation energies above include that change, which is 0.36 eV for the Sn vacancy (4−), 1.09 eV for interstitial Se (2−), 0.91 eV for interstitial Se (−, spin 1/2) and 0.36 eV for Sn on S (2−). Far inside a band, a charge state that wasn't calculated can form first. So may one that the defect doesn't hold at the band's edge. Such a limit can therefore be too hopeful, by up to about 1 eV.", "The remaining notes are on the crystal's structure and ground state.", "Another structure of this formula, one from OQMD in space group Pmn2_1, lies 9 meV per atom below the crystal."]}, "run_times": {"this_property": ["Our DFT code, r²SCAN single point, 2 runs (3 atoms): 6 s (144 k-points) and 11 s (600 k-points) on 4 vCPUs (AMD EPYC).", "Our DFT code, r²SCAN single point with band energies, 3 runs (3 atoms, 144 k-points): from 6 s (bands at 35 k-points) to 8 s (bands at 127 k-points) on 4 vCPUs (AMD EPYC), summing to 20 s.", "Our DFT code, HSE06 single point with band energies (3 atoms, 243 k-points, bands at 5 k-points): 41 s on 16 vCPUs (Intel Xeon).", "Our DFT code, r²SCAN single point with band energies (3 atoms, 288 k-points, bands at 4 k-points): 4 s on 4 vCPUs (Intel Xeon).", "Our DFT code, r²SCAN DFPT Γ-point phonons, permittivity and Born charges with their ground state (3 atoms, 243 k-points, further k-points of its own for the field's response): 44 s on 4 vCPUs (Intel Xeon).", "pydefect, finite-size charge corrections, 54 runs: 1 to 3 s each on 4 vCPUs, summing to 2.0 min.", "Its runs, timed or not, include those on the perfect crystal, and any on an element, but not those behind its hull of competing phases."]}}